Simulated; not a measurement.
{"formula": "MnSiO3", "space_group": "P-1", "property": "electronic permittivity and Born charges", "method": {"name": "HSE06 perturbation theory, with the ions held, on the structure from r²SCAN+U (U = 1.7 eV on Mn), in its magnetic order and averaged over that order's domains", "program": "dft", "known_error": "In our tests of HSE06 on 15 magnetic insulators, beside four in which it gave no value or didn't finish, the electronic permittivity was typically 6% from the measured one, and no crystal's mean error was much over 10%, except in two compounds of Eu, whose values were 20 and 51% too high."}, "notes": ["The indices and the reflectance, at normal incidence, hold well below the gap and above the vibrations, and the polarisability is by Clausius and Mossotti's relation. A single permittivity is a mean over directions, and the single index and the reflectance follow from the mean electronic permittivity. The principal indices are listed lowest first, and the birefringence is their spread.", "Tensors have x along a and y in the plane of a and b, and a Born tensor is that of the atom at its site's listed position, with a row for each direction of the field. An element's sites are numbered in the structure's order.", "The structure's stability wasn't tested in HSE06.", "The remaining notes are on the crystal's structure and ground state.", "In our tests on oxides of divalent Mn or Ni, the gap in r²SCAN with a U was mostly too narrow, by up to 1.8 eV.", "r²SCAN+U can choose the wrong magnetic order, or give one to a crystal that really has none."], "caution": "The crystal's structure or ground state is in some doubt; see the notes after the results.", "structure": {"cell": {"a": 6.73, "b": 7.613, "c": 16.004, "alpha": 91.96, "beta": 96.12, "gamma": 94.8}, "sites": [["Mn", "2i", 0.0429, 0.0678, 0.1047], ["Mn", "2i", 0.0675, 0.5341, 0.606], ["Mn", "2i", 0.1595, 0.6146, 0.8059], ["Mn", "2i", 0.1725, 0.145, 0.3129], ["Mn", "2i", 0.1958, 0.6888, 0.0174], ["Mn", "2i", 0.2631, 0.2395, 0.5081], ["Mn", "2i", 0.3759, 0.8518, 0.2066], ["Si", "2i", 0.1205, 0.2065, 0.7517], ["Si", "2i", 0.2201, 0.8368, 0.4704], ["Si", "2i", 0.2412, 0.2878, 0.9342], ["Si", "2i", 0.3193, 0.9186, 0.663], ["Si", "2i", 0.3234, 0.4541, 0.1899], ["Si", "2i", 0.4227, 0.5413, 0.3807], ["Si", "2i", 0.4924, 0.8201, 0.9119], ["O", "2i", 0.0332, 0.6939, 0.4807], ["O", "2i", 0.0591, 0.1687, 0.9705], ["O", "2i", 0.0692, 0.3985, 0.7234], ["O", "2i", 0.0697, 0.922, 0.2253], ["O", "2i", 0.1379, 0.3059, 0.1933], ["O", "2i", 0.155, 0.7685, 0.6899], ["O", "2i", 0.1681, 0.0188, 0.4286], ["O", "2i", 0.1773, 0.4854, 0.9287], ["O", "2i", 0.2355, 0.1141, 0.6788], ["O", "2i", 0.2497, 0.3871, 0.3947], ["O", "2i", 0.2556, 0.8453, 0.9072], ["O", "2i", 0.2769, 0.6197, 0.1342], ["O", "2i", 0.2837, 0.2207, 0.8386], ["O", "2i", 0.3414, 0.8988, 0.5626], ["O", "2i", 0.3515, 0.0165, 0.1019], ["O", "2i", 0.3547, 0.48, 0.5773], ["O", "2i", 0.3794, 0.738, 0.4178], ["O", "2i", 0.4182, 0.5567, 0.2786], ["O", "2i", 0.448, 0.2651, 0.9958], ["O", "2i", 0.4612, 0.0717, 0.2862], ["O", "2i", 0.4946, 0.6535, 0.8422]], "relaxed_in": "r²SCAN+U (U = 1.7 eV on Mn)", "starting_structure": "a measured one from the Crystallography Open Database"}, "values": {"electronic_permittivity": 3.0, "refractive_index": 1.73, "principal_refractive_indices": [1.725, 1.729, 1.745], "birefringence": 0.02, "reflectance_below_the_gap": 0.072, "electronic_polarisability_Å3_per_formula_unit": 5.54, "electronic_permittivity_tensor": [[2.98, 0.01, 0.01], [0.01, 3.01, 0.03], [0.01, 0.03, 3.02]], "born_charges_e": [{"site": "Mn1", "mean": 2.41, "tensor": [[2.46, -0.07, 0.11], [-0.08, 2.3, 0.11], [0.14, 0.06, 2.46]]}, {"site": "Mn2", "mean": 2.41, "tensor": [[2.39, -0.12, 0.01], [-0.12, 2.33, 0.04], [0, 0.05, 2.51]]}, {"site": "Mn3", "mean": 2.35, "tensor": [[2.29, 0.03, 0.21], [0.06, 2.23, -0.02], [0.21, -0.02, 2.53]]}, {"site": "Mn4", "mean": 2.4, "tensor": [[2.33, -0.14, -0.01], [-0.15, 2.33, 0.02], [-0.02, 0.04, 2.53]]}, {"site": "Mn5", "mean": 2.3, "tensor": [[2.28, -0.1, -0.15], [-0.1, 2.15, 0.06], [-0.15, -0.02, 2.48]]}, {"site": "Mn6", "mean": 2.35, "tensor": [[2.28, 0.05, 0.17], [0.04, 2.48, 0.12], [0.14, 0.13, 2.3]]}, {"site": "Mn7", "mean": 2.38, "tensor": [[2.3, -0.05, 0.03], [-0.07, 2.65, 0.12], [0.03, 0.16, 2.2]]}, {"site": "Si1", "mean": 3.24, "tensor": [[3.07, 0.15, -0.24], [0, 3.49, 0.1], [-0.02, -0.03, 3.18]]}, {"site": "Si2", "mean": 3.34, "tensor": [[3.19, 0.09, -0.28], [-0.13, 3.67, 0.03], [-0.01, 0.03, 3.16]]}, {"site": "Si3", "mean": 3.26, "tensor": [[3.23, 0.04, 0.11], [-0.13, 3.28, -0.16], [0.09, -0.1, 3.26]]}, {"site": "Si4", "mean": 3.29, "tensor": [[3.37, 0.12, 0.21], [0.3, 3.15, 0.07], [-0.06, 0.21, 3.36]]}, {"site": "Si5", "mean": 3.29, "tensor": [[3.21, 0.02, -0.18], [-0.06, 3.6, -0.05], [-0.09, 0.1, 3.05]]}, {"site": "Si6", "mean": 3.32, "tensor": [[3.34, 0.14, 0.21], [0.39, 3.08, 0.14], [0.02, 0.16, 3.54]]}, {"site": "Si7", "mean": 3.23, "tensor": [[3.45, 0.16, 0.03], [0.44, 3.11, 0.1], [-0.12, -0.08, 3.14]]}, {"site": "O1", "mean": -1.92, "tensor": [[-2.14, -0.39, 0.07], [-0.31, -1.99, 0.01], [0.02, -0.04, -1.62]]}, {"site": "O2", "mean": -1.92, "tensor": [[-2.06, -0.24, 0.25], [-0.21, -1.94, 0.07], [0.23, 0.1, -1.76]]}, {"site": "O3", "mean": -1.84, "tensor": [[-1.22, 0.11, -0.04], [0.11, -2.43, 0.19], [-0.09, 0.23, -1.87]]}, {"site": "O4", "mean": -1.92, "tensor": [[-2.1, -0.42, 0.17], [-0.37, -1.94, 0.05], [0.12, 0.03, -1.72]]}, {"site": "O5", "mean": -1.91, "tensor": [[-2.11, -0.34, 0.01], [-0.28, -2.02, 0], [-0.03, -0.01, -1.61]]}, {"site": "O6", "mean": -1.92, "tensor": [[-1.92, -0.33, 0.07], [-0.42, -2.09, 0.14], [0.12, 0.13, -1.76]]}, {"site": "O7", "mean": -1.87, "tensor": [[-1.24, 0.07, -0.06], [0.08, -2.41, 0.3], [-0.11, 0.33, -1.94]]}, {"site": "O8", "mean": -1.85, "tensor": [[-1.33, 0.13, 0.08], [0.21, -2.45, -0.04], [0.07, -0.06, -1.77]]}, {"site": "O9", "mean": -1.89, "tensor": [[-1.8, 0.52, 0.41], [0.55, -2.11, -0.37], [0.46, -0.45, -1.75]]}, {"site": "O10", "mean": -1.92, "tensor": [[-1.93, -0.36, 0.01], [-0.43, -2.07, 0.07], [0.07, 0.1, -1.76]]}, {"site": "O11", "mean": -1.9, "tensor": [[-2.55, 0.09, -0.04], [0.11, -1.54, -0.04], [0, 0.02, -1.61]]}, {"site": "O12", "mean": -1.85, "tensor": [[-1.29, 0.08, -0.2], [0.08, -2.21, 0.36], [-0.21, 0.34, -2.05]]}, {"site": "O13", "mean": -1.89, "tensor": [[-1.72, 0.07, -0.05], [0.07, -1.36, -0.29], [-0.1, -0.23, -2.58]]}, {"site": "O14", "mean": -1.91, "tensor": [[-1.34, -0.07, -0.11], [-0.09, -1.44, -0.19], [-0.16, -0.15, -2.95]]}, {"site": "O15", "mean": -1.84, "tensor": [[-1.97, -0.3, 0.06], [-0.41, -2.02, 0.27], [0.07, 0.29, -1.53]]}, {"site": "O16", "mean": -1.85, "tensor": [[-2.44, 0.06, -0.26], [0.05, -1.54, -0.2], [-0.24, -0.24, -1.58]]}, {"site": "O17", "mean": -1.91, "tensor": [[-2.09, 0.55, 0.31], [0.55, -2.1, -0.49], [0.39, -0.57, -1.54]]}, {"site": "O18", "mean": -1.9, "tensor": [[-1.2, -0.13, -0.13], [-0.14, -1.55, -0.09], [-0.19, -0.07, -2.94]]}, {"site": "O19", "mean": -1.87, "tensor": [[-2.15, 0.16, -0.67], [0.08, -1.28, 0.37], [-0.61, 0.49, -2.18]]}, {"site": "O20", "mean": -1.84, "tensor": [[-2.36, 0.01, -0.37], [0.01, -1.52, -0.27], [-0.32, -0.35, -1.64]]}, {"site": "O21", "mean": -1.87, "tensor": [[-2.21, 0.42, 0.26], [0.37, -1.84, -0.54], [0.36, -0.58, -1.56]]}]}, "measured": ["Measured on MnSiO3 (rhodonite, P-1): refractive index 1.733 (at 589 nm).", "Measured on MnSiO3 (rhodonite, P-1): size of the birefringence 0.014 (natural gem mineral).", "Measured on MnSiO3 (rhodonite, P-1): size of the birefringence 0.014 (at 589 nm).", "Measured on MnSiO3 (rhodonite, P-1): size of the birefringence 0.01."], "ground_state": {"method": "r²SCAN+U", "program": "dft", "energy_above_hull_meV_per_atom": 0, "magnetic_order": "ferrimagnetic", "kind_of_order_is_decided_in_this_method": false}, "notes_on_the_results": {"notes": ["The remaining notes are on the crystal's structure and ground state.", "The magnetic order is undecided, since the lowest states are too close to rank with confidence."]}, "run_times": {"this_property": ["HSE06 single point (70 atoms, 4 k-points, spin-polarised): 1.9 min on 16 vCPUs (AMD EPYC).", "HSE06 DFPT permittivity and Born charges with their ground state (70 atoms, 4 k-points, spin-polarised): 36 min on 32 vCPUs (AMD EPYC).", "Together these used 20 vCPU-hours."]}}